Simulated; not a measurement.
{"formula": "YZrRhIr", "space_group": "P4mm", "property": "orbital make-up of the electronic states", "method": {"name": "r²SCAN, with Löwdin's projections of the states", "program": "our DFT code", "known_error": "In our tests on 61 crystals, our DFT code and VASP agreed within 0.05 eV on a centre and 1 point on a share nine times in ten, but another choice of orbitals often changes a share by 10 to 60% of itself, and typically moves a centre by 0.1 eV, or by 0.3 for an early metal's d and 0.7 for a metal's p."}, "notes": ["Our DFT code projects the states on free atoms' orbitals, made orthogonal by Löwdin's method, and our own script averages over energy, so counts and shares are approximate.", "A shell's centre is the mean energy of the middle 80% of its filled states, over all its element's atoms, and its marks are the means around their 10% and 90% points. Its count includes its share of the bonds, so a formally empty shell has one too.", "Energies are from the Fermi level, and states are counted down to −12 eV, or −17 for Y 4d and Zr 4d. A shell may have gaps between its marks, so its centre is a mean and needn't be a level. Weight in a distant band can pull a mark far out, and the centre too.", "Densities of states are of both spins, and are converged to about 5%, except beside narrow peaks and in dips. Those at the Fermi level are averaged over about 0.1 eV, so beside a steep edge they take in its tail.", "The rest of the states lies in shells that aren't named, such as most elements' outer s, or in no orbital, as between the atoms. Most metals' empty p shells aren't projected on, so their neighbours' counts and shares take in part of that weight.", "The d shell of Y is wide enough to take in part of the neighbours' states, so its weight in the filled states and at the Fermi level can be too high.", "These states are calculated without spin–orbit coupling, which would split Ir 5d."], "structure": {"cell": {"a": 3.289, "c": 7.012}, "sites": [["Y", "1a", 0, 0, 0], ["Zr", "1a", 0, 0, 0.4982], ["Rh", "1b", 0.5, 0.5, 0.7208], ["Ir", "1b", 0.5, 0.5, 0.2744]], "relaxed_in": "r²SCAN", "starting_structure": "a calculated one from the Alexandria database"}, "values": {"filled_shells": {"Y 4d": {"electrons_per_atom": 2.1, "centre_eV": -2.82, "lower_mark_eV": -4.7, "upper_mark_eV": -0.8}, "Zr 4d": {"electrons_per_atom": 2.9, "centre_eV": -3.42, "lower_mark_eV": -5.0, "upper_mark_eV": -1.0}, "Rh 4d": {"electrons_per_atom": 8.4, "centre_eV": -2.88, "lower_mark_eV": -4.2, "upper_mark_eV": -1.6}, "Ir 5d": {"electrons_per_atom": 8.1, "centre_eV": -3.2, "lower_mark_eV": -4.6, "upper_mark_eV": -1.6}}, "states_at_the_fermi_level_per_eV_per_atom": 0.71, "mean_states_per_eV_per_atom_in_ranges_from_the_fermi_level": {"−1.5 to 0 eV": 0.42, "−0.3 to 0 eV": 0.54, "0 to 0.3 eV": 0.79, "0 to 1.5 eV": 0.92}, "shares_at_the_fermi_level_percent": {"Ir 5d": 24, "Zr 4d": 23, "Y 4d": 19, "Rh 4d": 19, "the rest": 15}, "states_at_the_fermi_level_per_eV_per_atom_of_its_element": {"Y 4d": 0.55, "Zr 4d": 0.65, "Rh 4d": 0.54, "Ir 5d": 0.69}}, "ground_state": {"method": "r²SCAN", "program": "our DFT code", "energy_above_hull_meV_per_atom": 47, "magnetic_order": "none"}, "notes_on_the_results": {"notes": ["Within 1.5 eV of the Fermi level the density of states, per eV and atom and averaged over about 0.1 eV, is highest (1.14) at the upper end of that range. Within 1.5 eV of the Fermi level it is lowest (0.30) at −0.80 eV."]}, "run_times": {"this_property": ["Our DFT code, r²SCAN single point with density of states (4 atoms, 605 k-points, 4,000-point k-mesh for the density of states): 40 s on 4 vCPUs (AMD EPYC)."]}}